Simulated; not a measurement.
{"title": "H* + H* → H₂(g), at neighbouring atoms of two dimers in one row (Si–H and Si–H) on H-covered Si(001)-2×1, with one Ga atom as the first atom's partner in its dimer", "sort": "recombinative desorption", "process": "epitaxy on Si from the vapour, or its doping, pretreatment or contamination", "equation": "H* + H* → H₂(g)", "surface": "H-covered Si(001)-2×1, with one Ga atom as the first atom's partner in its dimer: rows of dimers, eight to a cell. Each dangling bond bears H, except on Ga. The site is neighbouring atoms of two dimers in one row (Si and Si), which each bear H. In the equation, * marks a group on the surface.", "series": [{"series": "recombinative desorption, as a guest atom changes (reaction: H* + H* → H₂(g); crystal: Si; face: (001)-2×1; cover of the other sites: H; at neighbouring atoms of two dimers in one row (Si–H and Si–H))", "what_changes": "a guest atom", "here": "with one Ga atom as the first atom's partner in its dimer"}, {"series": "recombinative desorption, as the cover of the other sites changes (reaction: H* + H* → H₂(g); crystal: Si; face: (001)-2×1; a guest atom: with one Ga atom as the first atom's partner in its dimer; at neighbouring atoms of two dimers in one row (Si–H and Si–H))", "what_changes": "the cover of the other sites", "here": "H"}, {"series": "recombinative desorption, as the reaction changes (crystal: Si; face: (001)-2×1; cover of the other sites: H; site: neighbouring atoms of two dimers in one row; a guest atom: with one Ga atom as the first atom's partner in its dimer)", "what_changes": "the reaction", "here": "H* + H* → H₂(g), at neighbouring atoms of two dimers in one row (Si–H and Si–H)"}, {"series": "recombinative desorption, as the crystal changes (reaction: H* + H* → H₂(g); face: (001)-2×1; cover of the other sites: H; site: neighbouring atoms of two dimers in one row; a guest atom: with one Ga atom as the first atom's partner in its dimer)", "what_changes": "the crystal", "here": "Si, at neighbouring atoms of two dimers in one row (Si–H and Si–H)"}], "method": {"slab": "The slab has 7 atomic layers, and was built at the bulk's r²SCAN+rVV10 lattice constants. Its lowest two layers are held, as is the underside's ending of H. The top's reconstruction and cover were chosen, and weren't tested against others. For this record DFT relaxed all but the 64 held atoms of the slab's 159 (GaSi₁₁₁H₄₇), in a periodic cell of 15.37 by 15.37 Å at 90° (2.36 nm²) that is 22.5 Å high.", "dft": "Plane-wave PAW DFT in our DFT code, with a cutoff of 510 eV (around which the plane waves fade out), the single k-point (0.25, 0.25), Gaussian smearing of 0.02 eV and a dipole correction. Each gas is one molecule in a box, at the same cutoff. Structures were converged on r²SCAN+rVV10's own forces, to 0.03 eV/Å unless a doubt says otherwise, by our optimiser, in which a learned potential only chooses the next point. Each energy is then a single point with a search for lower electronic states, magnetic ones included. The values in HSE06-D3(BJ), rev-vdW-DF2 and RPBE are such single points on r²SCAN+rVV10's structures, and not those methods' own minima or saddles. RPBE has no dispersion term, so can put a state that dispersion binds, as it does a large adsorbed molecule, far too high.", "search": "Paths were searched with the potential PET-MAD (PET-MAD-S 1.6, learned from r²SCAN without spin), with D3(BJ) added. From 1 choice of reacting atoms it relaxed 95 poses with the bonds half made, tried to climb from 1 of them to saddles, and drove the bonds from 10 other starts, and found 11 paths, repeats included. One of the lowest paths was then tried in DFT. Each saddle has a negative curvature in DFT, and was followed down on both sides. A lower path, or another reaction altogether, may exist.", "zero_point_terms": "They are harmonic, from the vibrations of 10 atoms at and around the reacting bonds, with all the others held. Each is for r²SCAN+rVV10's own states, and needn't suit a method whose value is between others."}, "known_errors": ["This sort of step missed our check against measurements. Against 6 measured barriers to the desorption of H₂ from Si, Ge and diamond, and of HCl and HBr from Ge, with zero-point terms added and the lowest of our mechanisms for each, r²SCAN+rVV10 was off by 0.33 eV on average (15% of their mean size), and too high in 4. On the same structures the error was 0.34 eV (15%) in HSE06-D3(BJ), 0.43 eV (19%) in rev-vdW-DF2, 0.49 eV (21%) in RPBE. Of 8 differences over 0.3 eV between those cases, r²SCAN+rVV10 had the right sign in 8, and was off by 0.63 eV (39%) on average. Most of the references rest on desorption peaks with an assumed prefactor, and are uncertain by about 15%. The largest misses, on diamond, are each for one mechanism. ", "In 94 random steps of this kind, a second search with two to four times the tries found a path more than 0.1 eV lower, or one with no barrier, in 6, where barriers averaged 1.0 eV. Six slower ones hadn't ended, and neither search can find a mechanism that wasn't among its routes.", "On our structures, mostly of non-metals, VASP's single points repeated 133 of r²SCAN+rVV10's barriers to 0.008 eV on average (1% of their mean size), and 159 reaction energies to 0.012 eV (1%). A finer k-mesh moved such values by under 0.01 eV on average (under 1%), and by 0.17 eV at most.", "Energies are electronic ones, extrapolated to no smearing, with no zero-point, thermal or entropy terms and no spin–orbit coupling. They hold for this slab and coverage, and the slab's size wasn't varied for this case."], "reacting_bonds": {"site_and_mechanism": "the two groups join and leave", "bonds_to_form": ["H158–H159"], "bonds_to_break": ["Si11–H158", "Si15–H159"]}, "outcome": "One saddle was found on the path.", "values": [{"quantity": "barrier", "definition": "The energy of the saddle less that of the surface before the step.", "eV": {"r²SCAN+rVV10": 2.29, "HSE06-D3(BJ)": 2.27, "rev-vdW-DF2": 2.03, "RPBE": 2.06}, "agreement": "The slab's 3 methods with dispersion span 0.26 eV, or 11% of r²SCAN+rVV10's value.", "zero_point_term_to_add_eV": {"r²SCAN+rVV10": -0.09}}, {"quantity": "reverse barrier", "definition": "The energy of the saddle less that of the path's end.", "eV": {"r²SCAN+rVV10": 0.06, "HSE06-D3(BJ)": 0.05, "rev-vdW-DF2": -0.08, "RPBE": 0.0}, "agreement": "The slab's 3 methods with dispersion disagree on the sign, and span 0.14 eV.", "zero_point_term_to_add_eV": {"r²SCAN+rVV10": 0.02}}, {"quantity": "largest rise", "definition": "Each method's own largest rise from one state to a later one, between the reactants and the products, among the states that it calculated. In r²SCAN+rVV10 it's from the surface before the step to the saddle.", "eV": {"r²SCAN+rVV10": 2.29, "HSE06-D3(BJ)": 2.3, "rev-vdW-DF2": 2.19, "RPBE": 2.06}, "agreement": "The slab's 3 methods with dispersion span 0.11 eV, or 5% of r²SCAN+rVV10's value.", "zero_point_term_to_add_eV": {"r²SCAN+rVV10": -0.09}}, {"quantity": "reaction energy", "definition": "The energy of the products apart less that of the surface before the step. It's negative where the step releases energy. The surface after is the lowest of 3 relaxed forms.", "eV": {"r²SCAN+rVV10": 2.27, "HSE06-D3(BJ)": 2.3, "rev-vdW-DF2": 2.19, "RPBE": 2.05}, "agreement": "The slab's 3 methods with dispersion agree on the sign, and span 0.11 eV, or 5% of r²SCAN+rVV10's value. RPBE, without dispersion, has the same sign as r²SCAN+rVV10.", "zero_point_term_to_add_eV": {"r²SCAN+rVV10": -0.15}}, {"quantity": "reaction energy before anything leaves", "definition": "The energy of the path's end less that of the surface before the step.", "eV": {"r²SCAN+rVV10": 2.23, "HSE06-D3(BJ)": 2.22, "rev-vdW-DF2": 2.1, "RPBE": 2.06}, "agreement": "The slab's 3 methods with dispersion agree on the sign, and span 0.13 eV, or 6% of r²SCAN+rVV10's value. RPBE, without dispersion, has the same sign as r²SCAN+rVV10.", "zero_point_term_to_add_eV": {"r²SCAN+rVV10": -0.12}}, {"quantity": "desorption energy of what leaves", "definition": "The energy of the products apart less that of the path's end. It includes the surface's relaxation afterwards, and no barrier to it was searched for.", "eV": {"r²SCAN+rVV10": 0.04, "HSE06-D3(BJ)": 0.07, "rev-vdW-DF2": 0.08, "RPBE": -0.01}, "agreement": "The slab's 3 methods with dispersion agree on the sign, and span 0.04 eV.", "zero_point_term_to_add_eV": {"r²SCAN+rVV10": -0.03}}], "rate_constants": {"about": "log₁₀ of rates in s⁻¹ over one saddle at one site, by harmonic transition-state theory. Each takes its method's energies, and r²SCAN+rVV10's quantum vibrations of the atoms that the zero-point terms cover, with those under 50 cm⁻¹ raised to that. The spread is that of the methods with dispersion. It isn't the whole error, since tunnelling, other paths, anharmonic motion and the other atoms' entropy are left out. None is given where a barrier is too low for the theory, or from a molecule that the method binds by under 3kT. They haven't been checked against measurements, and aren't rates of growth or etching.", "tables": [{"of": "From the surface before the step over the saddle.", "rates": [{"celsius": 400, "log10_per_second": {"r²SCAN+rVV10": -2.7, "HSE06-D3(BJ)": -2.5, "rev-vdW-DF2": -0.7, "RPBE": -1.0}, "spread_in_decades": 2.0}, {"celsius": 600, "log10_per_second": {"r²SCAN+rVV10": 1.2, "HSE06-D3(BJ)": 1.4, "rev-vdW-DF2": 2.8, "RPBE": 2.6}, "spread_in_decades": 1.6}, {"celsius": 800, "log10_per_second": {"r²SCAN+rVV10": 3.7, "HSE06-D3(BJ)": 3.8, "rev-vdW-DF2": 5.0, "RPBE": 4.8}, "spread_in_decades": 1.3}, {"celsius": 1000, "log10_per_second": {"r²SCAN+rVV10": 5.4, "HSE06-D3(BJ)": 5.5, "rev-vdW-DF2": 6.4, "RPBE": 6.3}, "spread_in_decades": 1.0}]}]}, "states": {"about": "All of these are r²SCAN+rVV10's, unless a key names another method. An atom's number is its place in the cell, and a bonded neighbour is any atom within about 1.3 times the sum of the covalent radii, which at a saddle can be a mere contact. Energies count from the surface before the step, with any arriving gas far away. An imaginary wavenumber is from DFT's curvature along a direction that the optimiser's model gave, so its size is a lower limit. Stiff vibrations are the harmonic ones above 1300 cm⁻¹, of the atoms around the reacting bonds alone. Bader's charges are left out where their basins were doubtful, and on a slab with covalent bonds between like atoms, where their signs can mislead. Löwdin's are on another scale, and are too positive by the electrons that their orbitals miss, as their mean shows. Atoms' moments are Hirshfeld's. A slab's gap and edges are those of the whole thin slab at its k-points, surface states and underside included, so they aren't the material's own. Those points omit Γ, so they can overstate even the slab's gap, and serve only to compare states. Where a molecule has no bound empty level, its LUMO is a state of its box. The dipole is the whole cell's, and is positive where its positive end is on top.", "in_order": [{"state": "the surface before the step", "is": "a minimum", "energy_eV": 0.0, "lengths_Å": {"H158–H159": 3.87, "Si11–H158": 1.49, "Si15–H159": 1.49}, "stiff_vibrations_per_cm": [2153, 2160, 2166], "bonded_neighbours_Å": {"Si11": "H158 1.49, Si23 2.35, Si27 2.35, Ga12 2.43", "Si15": "H159 1.49, Si31 2.35, Si27 2.36, Si16 2.41", "H158": "Si11 1.49", "H159": "Si15 1.49"}, "loewdin_charges_e": {"Si11": 0.12, "Si15": 0.15, "H158": -0.04, "H159": -0.04, "mean of all atoms": 0.04}, "gap_eV": {"r²SCAN+rVV10": 1.76, "HSE06-D3(BJ)": 2.21}, "band_edges_from_the_vacuum_eV": {"r²SCAN+rVV10": {"highest_filled": -5.26, "lowest_empty": -3.5}, "HSE06-D3(BJ)": {"highest_filled": -5.49, "lowest_empty": -3.28}}, "dipole_e_Å": 0.28}, {"state": "the path's start", "is": "a minimum", "energy_eV": 0.0, "lengths_Å": {"H158–H159": 3.87, "Si11–H158": 1.49, "Si15–H159": 1.49}}, {"state": "the saddle", "is": "a saddle", "energy_eV": 2.29, "lengths_Å": {"H158–H159": 0.8, "Si11–H158": 2.34, "Si15–H159": 2.3}, "angles_deg": {"Si11–H158–H159": 131, "Si15–H159–H158": 129}, "imaginary_wavenumber_per_cm": 244, "stiff_vibrations_per_cm": [2161, 3311], "bonded_neighbours_Å": {"Si11": "Si27 2.33, Si23 2.37, Ga12 2.42", "Si15": "Si27 2.32, Si31 2.35, Si16 2.40", "H158": "H159 0.80", "H159": "H158 0.80"}, "loewdin_charges_e": {"Si11": -0.06, "Si15": 0.08, "H158": 0.03, "H159": 0.01, "mean of all atoms": 0.04}, "moments_muB": {"cell": 0.0, "Si15": 0.22, "Si11": -0.22}, "gap_eV": {"r²SCAN+rVV10": 1.05, "HSE06-D3(BJ)": 1.31}, "dipole_e_Å": 0.23}, {"state": "the path's end", "is": "a minimum", "energy_eV": 2.23, "lengths_Å": {"H158–H159": 0.75, "Si11–H158": 3.11, "Si15–H159": 3.06}, "stiff_vibrations_per_cm": [2159, 4329], "bonded_neighbours_Å": {"Si11": "Si27 2.33, Si23 2.34, Ga12 2.42", "Si15": "Si31 2.34, Si27 2.34, Si16 2.40", "H158": "H159 0.75", "H159": "H158 0.75"}, "loewdin_charges_e": {"Si11": 0.0, "Si15": 0.03, "H158": 0.03, "H159": 0.03, "mean of all atoms": 0.04}, "moments_muB": {"cell": 0.0, "Si15": 0.52, "Si11": -0.52}, "gap_eV": {"r²SCAN+rVV10": 1.06, "HSE06-D3(BJ)": 1.35}, "dipole_e_Å": 0.25}, {"state": "the surface after the step", "is": "a minimum", "stiff_vibrations_per_cm": [2161], "bonded_neighbours_Å": {"Si11": "Si27 2.34, Si23 2.34, Ga12 2.42", "Si15": "Si31 2.34, Si27 2.34, Si16 2.40"}, "loewdin_charges_e": {"Si11": 0.01, "Si15": 0.03, "mean of all atoms": 0.04}, "moments_muB": {"cell": 0.0, "Si15": 0.57, "Si11": -0.56}, "gap_eV": {"r²SCAN+rVV10": 1.05, "HSE06-D3(BJ)": 1.36}, "band_edges_from_the_vacuum_eV": {"r²SCAN+rVV10": {"highest_filled": -5.09, "lowest_empty": -4.03}, "HSE06-D3(BJ)": {"highest_filled": -5.24, "lowest_empty": -3.89}}, "dipole_e_Å": 0.25}, {"state": "the leaving gas", "is": "a molecule of H₂", "lengths_Å": {"H158–H159": 0.74}, "stiff_vibrations_per_cm": [4430], "bonded_neighbours_Å": {"H158": "H159 0.74", "H159": "H158 0.74"}, "loewdin_charges_e": {"H158": 0.04, "H159": 0.04, "mean of all atoms": 0.04}, "homo_lumo_gap_eV": {"r²SCAN+rVV10": 10.91, "HSE06-D3(BJ)": 11.48}}]}, "structures": {"about": "Positions in Å of the reacting groups and the atoms that hold them, with the vacuum along +z. The slab is periodic in its plane, so two bonded atoms may be printed a cell apart. The minima and saddles are r²SCAN+rVV10's.", "the path's start": "Si11 8.25 7.69 15.04; Ga12 10.66 7.69 14.74; Si15 8.39 11.54 14.99; Si16 10.80 11.58 14.99; Si23 7.76 5.76 13.78; Si27 7.76 9.61 13.78; Si31 7.79 13.46 13.76; H158 7.68 7.69 16.42; H159 7.87 11.55 16.38", "the saddle": "Si11 8.22 7.72 15.10; Ga12 10.61 7.70 14.72; Si15 8.43 11.47 14.82; Si16 10.83 11.57 14.98; Si23 7.76 5.79 13.82; Si27 7.74 9.54 13.74; Si31 7.77 13.46 13.77; H158 7.97 9.38 16.73; H159 8.02 10.18 16.68", "the path's end": "Si11 8.27 7.67 15.02; Ga12 10.66 7.69 14.72; Si15 8.41 11.54 14.91; Si16 10.81 11.59 14.99; Si23 7.76 5.76 13.77; Si27 7.73 9.59 13.81; Si31 7.78 13.47 13.74; H158 8.01 9.35 17.63; H159 8.04 10.09 17.57"}, "run_times": ["relaxations with the learned potential PET-MAD and D3(BJ) (159 atoms): 27 s on 8 vCPUs (Intel Xeon).", "search for the step's paths with the learned potential PET-MAD and D3(BJ) (159 atoms): 1,767 s on 16 vCPUs (Intel Xeon).", "r²SCAN+rVV10 relaxation in our DFT code, with the learned potential PET-MAD choosing the steps, 4 runs (157 to 159 atoms): 64 to 239 s each on 16 vCPUs (AMD EPYC, Intel Xeon).", "r²SCAN+rVV10 single point in our DFT code, with a search for lower electronic states, 8 runs (157 to 159 atoms): 87 to 466 s each on 16 vCPUs (AMD EPYC, Intel Xeon).", "r²SCAN+rVV10 search for saddles and their ends in our DFT code, with the learned potential PET-MAD choosing the steps (159 atoms): 1,264 s on 16 vCPUs (AMD EPYC).", "r²SCAN+rVV10 relaxation of a molecule in our DFT code, with the learned potential PET-MAD choosing the steps (2 atoms): 35 s on 8 vCPUs (Intel Xeon).", "r²SCAN+rVV10 single point of a molecule in our DFT code, with a search for lower electronic states (2 atoms): 37 s on 8 vCPUs (Intel Xeon).", "rev-vdW-DF2 single point of a molecule in our DFT code, with a search for lower electronic states (2 atoms): 14 s on 8 vCPUs (AMD EPYC).", "RPBE single point of a molecule in our DFT code, with a search for lower electronic states (2 atoms): 9 s on 8 vCPUs (AMD EPYC).", "HSE06-D3(BJ) single point of a molecule in our DFT code, with a search for lower electronic states (2 atoms): 15 s on 8 vCPUs (AMD EPYC).", "rev-vdW-DF2 single point in our DFT code, with a search for lower electronic states (159 atoms): 59 s on 16 vCPUs (AMD EPYC).", "RPBE single point in our DFT code, with a search for lower electronic states (159 atoms): 72 s on 16 vCPUs (AMD EPYC).", "HSE06-D3(BJ) single point in our DFT code, with a search for lower electronic states (159 atoms): 24 s on one H200.", "rev-vdW-DF2 single points on 3 structures in our DFT code, with a search for lower electronic states (159 atoms): 559 s on 16 vCPUs (AMD EPYC).", "RPBE single points on 3 structures in our DFT code, with a search for lower electronic states (159 atoms): 518 s on 16 vCPUs (Intel Xeon).", "HSE06-D3(BJ) single points on 3 structures in our DFT code, with a search for lower electronic states (159 atoms): 86 s on one H200.", "r²SCAN+rVV10 force constants by finite differences in our DFT code, 4 runs (157 to 159 atoms): 1,745 to 5,205 s each on 16 vCPUs (AMD EPYC).", "r²SCAN+rVV10 force constants by finite differences in our DFT code (2 atoms): 34 s on 8 vCPUs (AMD EPYC)."]}